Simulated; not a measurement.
{"formula": "La5Si3N9", "space_group": "Cmce", "property": "Bader charges", "method": {"name": "r²SCAN, with Bader's analysis of the density", "program": "our DFT code", "known_error": "In our tests on over 100 crystals, our DFT code's and VASP's mean charges of an element differed by 0.01 e in the median, and by about 0.3 e at most, in perchlorates, where our DFT code's match a calculation with all the electrons."}, "notes": ["Sites are numbered by element in the order of the structure's list, and are given only where an element's atoms differ by 0.05 e or more.", "A Bader charge is not an oxidation state: in a salt it's usually smaller, and in an alloy it also counts how the atoms share the space.", "Our own script averages the atoms' charges, and gives any maximum of the density on a bond between two like atoms of a non-metal or metalloid to those atoms.", "The remaining notes are on the crystal's structure and ground state.", "The gap in r²SCAN is typically 20 to 30% too narrow, by our tests."], "structure": {"cell": {"a": 10.677, "b": 11.435, "c": 16.032}, "sites": [["La", "8d", 0.2068, 0, 0], ["La", "8f", 0, 0.0038, 0.3863], ["La", "8f", 0, 0.0179, 0.8378], ["La", "16g", 0.2106, 0.2436, 0.6305], ["Si", "8e", 0.25, 0.0357, 0.25], ["Si", "8f", 0, 0.2223, 0.2737], ["Si", "8f", 0, 0.2381, 0.4824], ["N", "8f", 0, 0.1365, 0.0444], ["N", "8f", 0, 0.1626, 0.7056], ["N", "8f", 0, 0.2299, 0.8757], ["N", "16g", 0.1246, 0.1304, 0.2575], ["N", "16g", 0.1312, 0.1471, 0.4996], ["N", "16g", 0.2382, 0.0354, 0.8453]], "relaxed_in": "r²SCAN", "starting_structure": "a calculated one from the Materials Project"}, "values": {"mean_charges_e": {"La": 1.92, "Si": 3.15, "N": -2.12}, "charges_of_unlike_sites_e": {"La1": 1.88, "La2": 1.93, "La3": 1.91, "La4": 1.94, "Si1": 3.15, "Si2": 3.18, "Si3": 3.12, "N1": -2.09, "N2": -2.05, "N3": -2.26, "N4": -2.26, "N5": -2.02, "N6": -2.04}, "mean_basin_volumes_Å3": {"La": 18.9, "Si": 3.2, "N": 15.6}}, "ground_state": {"method": "r²SCAN", "program": "our DFT code", "energy_above_hull_meV_per_atom": 0, "magnetic_order": "none"}, "run_times": {"this_property": ["Our DFT code, r²SCAN single point with Bader charges (68 atoms, 48 k-points): 54 s on 16 vCPUs (AMD EPYC)."]}}